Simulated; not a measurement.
{"title": "A matched pair for the selective deposition of HfO₂: HfCl₄, with aniline as the inhibitor, on W(110) and on Si₃N₄", "precursor": "HfCl₄ [hafnium tetrachloride]", "inhibitor": "aniline", "co-reactant": "H₂O [water]", "series": ["Selective deposition: each precursor, after aniline, on two surfaces. The first is bare W(110), and the second is amorphous Si₃N₄ with 4.3 NH₂ and 4.3 NH per nm²", "Selective deposition: HfCl₄ [hafnium tetrachloride], after each inhibitor, on two surfaces. The first is bare W(110), and the second is amorphous Si₃N₄ with 4.3 NH₂ and 4.3 NH per nm²"], "method": "Plane-wave PAW DFT, on periodic slabs. Learned potentials quenched any glass and proposed the poses and paths, and r²SCAN+rVV10 refined the lowest, so it gives the structures, bond lengths and charges. The other functionals' energies are single points on those structures, with hybrids only where the slab has a gap. A lower pose or path may exist, and only a few sorts of first reaction were searched. On a layer those were up to three sorts at what is left of the surface, and one attack on the inhibitor.", "known_errors": "Such calculations failed our test of whether they predict a measured selectivity. A kinetic rule, which we fixed beforehand, turned their energies into a call of growth on one surface, on the other, or with no selectivity. It was right for 22 of 50 published cases (44%), where always saying “no selectivity” is right for 25. Of the 25 selective cases it got 6 and had 3 backwards, and it called 9 of the other 25 selective. Where all the functionals agreed it was right for 19 of 38. On 24 further cases it got 11, as does that same guess. This tests the slabs, the energies and that rule together, and says nothing of any one energy's accuracy. The simpler comparisons of rates that are given here weren't tested themselves, and neither they nor the methods' agreement should be read as a forecast of whether or where a film grows. Each surface is one small, ideal patch, which is taken to stay as it is. A rate is that of the most reactive site that was found, however scarce, so a face with few such sites can seem as reactive as one with many. Steps, grain boundaries, dirt, later reactions, the precursor's decomposition in the gas and the growth of nuclei are left out, so a ratio of first steps' rates isn't a film's selectivity. This method's transition states missed our check against measurements: r²SCAN+rVV10 put 18 of 19, mostly of small molecules on silicon and metals, lower against the gas than experiments do, and was off by 0.38 eV on average (76% of their mean size, or 3.7 decades in a rate at 250 °C), and rev-vdW-DF2 by 0.30 eV (59%). A second check judged r²SCAN+rVV10's mean errors by pass marks that we fixed beforehand. Its measurements are mostly of small molecules, and its desorptions mostly of weakly bound ones, near 200 K. The 55 free-energy barriers to desorption from metals were 22% off, mostly too high, which passes, but is no better than guessing one value for all (rev-vdW-DF2 was 30% off, mostly too low, and misses). Without Au and Ag r²SCAN+rVV10's error is 32%, which would miss. The 31 on bare oxides and graphite were 18% off, which passes (rev-vdW-DF2 was 29% off, and misses). The 20 prefactors of desorption were 1.5 decades off, mostly too high, which only just passes, but is no better than guessing one value for all. The 16 free-energy barriers to a first reaction on metals were 26% off, mostly too low, which misses (rev-vdW-DF2 was 26% off, mostly too low, and misses). The 14 free-energy barriers to a layer's decomposition on metals were 51% off, mostly too high, which misses, and is no better than guessing one value for all (rev-vdW-DF2 was 50% off, and misses). The worst was four times too high, in a perfect layer that left its fragments no free site, and 3 more layers gave no value. The 10 chances that a precursor reacts at a collision were 4.2 decades off, too high in 8, which misses, and is no better than guessing one value for all (rev-vdW-DF2 was 4.0 decades off, too high in 8, and misses). About half of those references are our estimates from the dose that saturates a face, whereas the calculation is for its best site. The 12 chances that H₂ or CH₄ reacts at a collision with a metal were 1.6 decades off, too high in 12, which passes (rev-vdW-DF2 was 1.0 decades off, too high in 10, and passes). The 43 full layers' densities were 27% off, which misses. On metals the outcome was right for 42 of 43 molecules that react on heating, and 18 of 27 that leave whole, which misses. Another 5 of its slowest cases hadn't ended. No rate was checked for a precursor of Mo, Ru or Hf, on a native oxide, or for any precursor on a layer. The Si₃N₄ slab isn't in its lowest form. The values here count from the slab as it was prepared, unless they say otherwise.", "definitions": "Energies are electronic ones, in eV, with no zero-point term. A binding energy, a top and a reaction energy count from the surface and the molecule apart, and are negative where they lie lower. A reaction's top is its highest saddle, or what stands in for one, and its products may lie higher still. Its barrier is that top above the whole molecule's bound state, as it's given. No barrier was searched between that state and the gas or a path's start, so the desorption barrier is taken as the binding's size. A reaction's values are those of the site where its path was followed, and its product may lie lower at another. A table of the fastest reaction's rates takes each method's own fastest at each temperature. But on a layer each reaction's way in from the gas was followed too, and gives the top where it's the harder step. A layer's loss counts from the intact layer, with any co-reactant apart. It's that of one of the better-held molecules, so a weaker one may go sooner, and the last ones later. A method that has no value for it is given r²SCAN+rVV10's in the fates. Those and the uptakes are a freshly dosed layer's, before any co-reactant. A star marks what is bound to the surface, and ·H a molecule or ligand that has taken up a hydrogen.", "rates": {"about": "Rates are by transition-state theory, from each named method's energies on r²SCAN+rVV10's structures, with a value for each temperature. The spread is the range of the methods' logarithms. rev-vdW-DF2 and optB88-vdW are close kin, so their agreement shows little. Gases are ideal, with their translation, rigid rotation, symmetry number and spin. Calculated vibrations are r²SCAN+rVV10's harmonic ones, of the whole molecule and of the surface's light atoms that it engages. A small imaginary one counts as real, and any under 50 cm⁻¹ is raised to that. Vibrations from the clean face are r²SCAN+rVV10's harmonic ones for the same sort of state without the inhibitor, so they leave out any entropy that crowding takes. Estimated vibrations come from a rule of ours, which turns a gas's rigid motions into soft vibrations and is fitted to calculated ones, so their prefactors are only typical ones. On 919 calculated states, most of them outside that fit, it misses the free energy's thermal part by 12% on average (about 13-fold in a rate at 280 °C), and by far more with bulky ligands, so it's shifted to match a like calculated state where there is one. Every site is taken to cover 0.2 nm², to match the calculated one, to ignore its neighbours and to trap each molecule that strikes it while it's empty. Desorption follows from that by detailed balance. “At once” marks a constant over kT/h, about 10¹³ s⁻¹, where this theory fails and no spread is given. A reaction's rate is how fast an unreacted site is converted for good, if that were its only reaction. A product can fall back until its by-product leaves, or until a further step uses it up, which is assumed to take a second. Only the time that a site spends unreacted is counted, so a rate can exceed that step's. A layer's group that leaves as a molecule counts as lost only once it's in the gas. An H atom that splits off an arriving molecule on a metal is assumed not to return. The rate includes the wait for a molecule, so it can't exceed the collisions, and methods that all reach that limit may still differ on the barrier. Tunnelling, other conformers and a weakly bound molecule's free gliding are left out, so the spread isn't the whole error. These are single steps on an ideal face, and not rates of growth.", "celsius": [150, 250, 350], "pressures_Pa": {"precursor": 10, "inhibitor": 100, "co-reactant": 100}}, "surfaces": {"W(110)": {"is": "bare W(110)", "work_function_eV": {"r²SCAN+rVV10": 4.99}}, "Si₃N₄": {"is": "amorphous Si₃N₄ with 4.3 NH₂ and 4.3 NH per nm²", "note": "This is one patch of 1.2 nm² of one glass, whose sites differ from each other and from other patches'. Its top has tetrahedra that share an edge, which may be unusually reactive.", "slab's_band_edges_from_the_vacuum_eV": {"r²SCAN+rVV10": {"highest_filled": -4.53, "lowest_empty": -0.76}, "HSE06-D3(BJ)": {"highest_filled": -5.15, "lowest_empty": -0.75}}}}, "precursor_on_the_clean_surfaces": {"W(110)": {"cell": "1.13 nm², 64 atoms before the gas, 3×3 k-points and 510 eV", "whole_molecule": {"held_by": "4 bonds between its Hf and the face's W and 3 bonds between its Cl and the face's W", "shortest_distances_Å": {"its Hf to the face's W": 2.76, "its Cl to the face's W": 2.51}, "its_most_stretched_bond": "Hf–Cl, by 10%", "bader_charge_of_the_bound_molecule_e": -0.65, "binding_energy_eV": {"r²SCAN+rVV10": -3.09, "rev-vdW-DF2": -2.74, "optB88-vdW": -2.7, "spread": "0.39 eV (13%)"}, "vibrations": "calculated", "desorption": {"log10_prefactor_per_second_at_250_C": 17.4, "log10_rate_constant_per_second": {"r²SCAN+rVV10": [-18.1, -11.3, -6.7], "rev-vdW-DF2": [-14.0, -8.0, -3.9], "optB88-vdW": [-13.5, -7.6, -3.6], "spread": [4.6, 3.7, 3.1]}}}, "fastest_reaction_by_r²SCAN+rVV10_at_250_C": {"equation": "HfCl₄ → HfCl₃* + Cl*", "doubts": ["Some of these results are doubtful; see the notes after them."], "sort": "scission of its Hf–Cl bond", "lengths_at_its_top_Å": {"Hf–Cl, parting": 3.27}, "bader_charge_of_the_gas's_atoms_at_its_end_e": -1.16, "reaction_energy_eV": {"rev-vdW-DF2": -2.66, "optB88-vdW": -2.48}, "vibrations": "calculated", "log10_prefactor_per_second_at_250_C": 12.2, "notes_on_the_results": {"doubts": ["By r²SCAN+rVV10 at 250 °C its product mostly falls back, so its rate rests on the assumed further step, and would be higher if that is quicker, as when its parts move apart on the metal or one of them desorbs."]}}}, "Si₃N₄": {"cell": "1.16 nm², 105 atoms before the gas, 1×1 k-points and 510 eV", "whole_molecule": {"held_by": "2 bonds between its Hf and the face's N and 1 hydrogen bond between its Cl and the face's H", "shortest_distances_Å": {"its Hf to the face's N": 2.32, "its Cl to the face's H": 2.37}, "its_most_stretched_bond": "Hf–Cl, by 7%", "bader_charge_of_the_bound_molecule_e": -0.2, "binding_energy_eV": {"r²SCAN+rVV10": -2.08, "rev-vdW-DF2": -1.84, "optB88-vdW": -2.03, "HSE06-D3(BJ)": -2.35, "ωB97M-V": -2.29, "spread": "0.51 eV (25%)"}, "vibrations": "calculated", "desorption": {"log10_prefactor_per_second_at_250_C": 17.7, "log10_rate_constant_per_second": {"r²SCAN+rVV10": [-5.6, -1.1, 1.9], "rev-vdW-DF2": [-2.8, 1.1, 3.8], "optB88-vdW": [-5.0, -0.7, 2.3], "HSE06-D3(BJ)": [-8.9, -3.8, -0.3], "ωB97M-V": [-8.2, -3.2, 0.1], "spread": [6.1, 4.9, 4.1]}}}, "fastest_reaction_by_r²SCAN+rVV10_at_250_C": {"equation": "N–H* + HfCl₄ → N–HfCl₃* + HCl", "sort": "exchange of its Cl with the face's N–H", "lengths_at_its_top_Å": {"N–H, parting": 1.52, "Hf–Cl, parting": 4.18, "Hf–N, forming": 2.13}, "reaction_energy_with_the_by_product_in_the_gas_eV": {"r²SCAN+rVV10": -0.81, "rev-vdW-DF2": -0.64, "optB88-vdW": -0.76, "HSE06-D3(BJ)": -1.02, "ωB97M-V": -0.99, "spread": "0.38 eV (47%)"}, "desorption_barrier_of_the_by_product_eV": {"r²SCAN+rVV10": 0.48, "rev-vdW-DF2": 0.44, "optB88-vdW": 0.48, "HSE06-D3(BJ)": 0.49, "ωB97M-V": 0.37, "spread": "0.12 eV (25%)"}, "vibrations": "calculated", "log10_prefactor_per_second_at_250_C": 12.0}}}, "inhibitor_on_the_clean_surfaces": {"W(110)": {"cell": "1.13 nm², 64 atoms before the gas, 3×3 k-points and 510 eV", "whole_molecule": {"held_by": "10 bonds between its C and the face's W and 1 bond between its N and the face's W", "shortest_distances_Å": {"its C to the face's W": 2.19, "its N to the face's W": 2.28}, "its_most_stretched_bond": "C–C, by 6%", "bader_charge_of_the_bound_molecule_e": -1.12, "binding_energy_eV": {"r²SCAN+rVV10": -3.68, "rev-vdW-DF2": -3.2, "optB88-vdW": -2.91, "spread": "0.77 eV (21%)"}, "vibrations": "calculated", "desorption": {"log10_prefactor_per_second_at_250_C": 19.5, "log10_rate_constant_per_second": {"r²SCAN+rVV10": [-24.6, -16.1, -10.4], "rev-vdW-DF2": [-18.8, -11.5, -6.5], "optB88-vdW": [-15.3, -8.7, -4.2], "spread": [9.3, 7.4, 6.2]}}}, "fastest_reaction_by_r²SCAN+rVV10_at_250_C": {"equation": "aniline → NHPh* + H*, by N–H scission", "doubts": ["Some of these results are doubtful; see the notes after them."], "sort": "scission of its N–H bond", "lengths_at_its_top_Å": {"N–H, parting": 1.38}, "bader_charge_of_the_gas's_atoms_at_its_end_e": -1.82, "vibrations": "calculated", "log10_prefactor_per_second_at_250_C": 13.5, "notes_on_the_results": {"doubts": ["By r²SCAN+rVV10 at 250 °C its H could return within a second, so its rate holds only if that H is carried off.", "Its reaction energy is that of a lower form of the product, to which no way was calculated."]}}, "other_reactions": [{"equation": "aniline → C₆H₆N* + H*, by C–H scission"}]}, "Si₃N₄": {"cell": "1.16 nm², 105 atoms before the gas, 1×1 k-points and 510 eV", "whole_molecule": {"held_by": "1 hydrogen bond between its H and the face's N", "shortest_distances_Å": {"its H to the face's N": 2.11}, "bader_charge_of_the_bound_molecule_e": -0.02, "binding_energy_eV": {"r²SCAN+rVV10": -0.89, "rev-vdW-DF2": -0.82, "optB88-vdW": -0.97, "HSE06-D3(BJ)": -0.98, "ωB97M-V": -0.91, "spread": "0.16 eV (18%)"}, "vibrations": "calculated", "desorption": {"log10_prefactor_per_second_at_250_C": 17.1, "log10_rate_constant_per_second": {"r²SCAN+rVV10": [7.8, 9.6, 10.8], "rev-vdW-DF2": [8.7, 10.3, 11.4], "optB88-vdW": [6.8, 8.8, 10.1], "HSE06-D3(BJ)": [6.8, 8.8, 10.1], "ωB97M-V": [7.6, 9.4, 10.7], "spread": [1.9, 1.5, 1.3]}}}, "fastest_reaction_by_r²SCAN+rVV10_at_250_C": {"equation": "aniline → NHPh* + H*, by N–H scission, opening one of the face's Si–N bonds", "sort": "scission of its N–H bond", "lengths_at_its_top_Å": {"N–H, parting": 1.36, "N–Si, parting": 1.89, "H–N, forming": 1.26, "N–Si, forming": 2.05}, "bader_charge_of_the_gas's_atoms_at_its_end_e": -0.46, "vibrations": "calculated", "log10_prefactor_per_second_at_250_C": 11.9}, "other_reactions": [{"equation": "NH₂* + aniline → NHPh* + NH₃", "r²SCAN+rVV10": {"reaction_energy_with_the_by_product_in_the_gas_eV": -0.27}}]}}, "inhibitor_layers": {"W(110)": {"form": "a layer of C₆H₆N from aniline, held by N–W and C–W bonds (aniline → C₆H₆N* + ½ H₂)", "molecules_in_the_cell": 4, "molecules_per_nm2": 2.7, "height_Å": 3.5, "bonds_to_the_face": {"N–W": {"for_each_molecule": 2.0, "mean_Å": 2.21}, "C–W": {"for_each_molecule": 6.0, "mean_Å": 2.4}}, "share_of_the_face_hidden_from_above": 0.9, "widest_opening_from_above_Å": 1.9, "widest_opening_with_one_missing_Å": 4.2, "energy_of_adding_the_first_eV": {"r²SCAN+rVV10": -3.16, "rev-vdW-DF2": -2.84, "optB88-vdW": -2.62, "spread": "0.54 eV (17%)"}, "loss_by_H₂O": {"equation": "C₆H₆N* + H₂O → aniline + OH*", "doubts": ["Some of these results are doubtful; see the notes after them."], "note": "In r²SCAN+rVV10 its top is crossed far faster than this, and the rate is set by the escape of what leaves.", "vibrations": "calculated", "notes_on_the_results": {"doubts": ["The layer is crowded, in that its weakest molecule gains 1.6 eV less than a lone one in r²SCAN+rVV10. Any one molecule's loss can relieve that, so a fast loss may only thin the layer."]}}}, "Si₃N₄": {"no_layer": "No layer was built, since by r²SCAN+rVV10 the whole molecule leaves within a second even at 100 °C, and no reaction that was found would leave a lasting product within an hour at 1 kPa and up to 400 °C."}}, "precursor_on_a_full_layer": {"W(110)": {"cell": "1.48 nm², with 136 atoms in the slab and its layer, 2×2 k-points and a cutoff of 510 eV", "whole_molecule": {"held_by": "bonding of its Hf to an inhibitor's C and hydrogen bonding of its Cl to an inhibitor's H", "shortest_distances_Å": {"its Cl to an inhibitor's H": 2.33, "its Hf to an inhibitor's C": 2.59}, "height_of_its_Hf_above_the_undisturbed_layer's_highest_heavy_atom_Å": 0.2, "bader_charge_of_the_bound_molecule_e": -0.13, "binding_energy_eV": {"r²SCAN+rVV10": -0.76, "rev-vdW-DF2": -0.58, "optB88-vdW": -0.74, "spread": "0.18 eV (24%)"}, "vibrations": "estimated", "desorption": {"log10_prefactor_per_second_at_250_C": 18.3, "log10_rate_constant_per_second": {"r²SCAN+rVV10": [9.9, 11.5, 12.6], "rev-vdW-DF2": [12.2, "at once", "at once"], "optB88-vdW": [10.2, 11.7, 12.8], "spread": [2.3, null, null]}}}}}, "precursor_on_a_layer_with_one_molecule_missing": {"W(110)": {"cell": "1.48 nm², with 123 atoms in the slab and its layer, 2×2 k-points and a cutoff of 510 eV", "not_searched": ["The products of scission of its Hf–Cl bond didn't keep their bonds as DFT relaxed them."], "whole_molecule": {"held_by": "bonding of its Hf to the face's W, bonding of its Cl to the face's W and hydrogen bonding of its Cl to an inhibitor's H", "shortest_distances_Å": {"its Cl to the face's W": 2.59, "its Hf to the face's W": 2.87}, "height_of_its_Hf_above_the_undisturbed_layer's_highest_heavy_atom_Å": 0.1, "bader_charge_of_the_bound_molecule_e": -0.73, "binding_energy_eV": {"r²SCAN+rVV10": -2.68, "rev-vdW-DF2": -2.31, "optB88-vdW": -2.33, "spread": "0.37 eV (14%)"}, "vibrations": "estimated", "desorption": {"log10_prefactor_per_second_at_250_C": 18.3, "log10_rate_constant_per_second": {"r²SCAN+rVV10": [-12.9, -6.9, -2.9], "rev-vdW-DF2": [-8.5, -3.4, 0.1], "optB88-vdW": [-8.7, -3.5, 0.0], "spread": [4.4, 3.5, 3.0]}}}, "other_reactions": [{"equation": "HfCl₄ → its products* (Hf–Cl parted)", "doubts": ["Some of these results are doubtful; see the notes after them."], "r²SCAN+rVV10": {"reaction_energy_eV": -2.61}, "notes_on_the_results": {"doubts": ["No barrier was found.", "At 250 °C its product mostly falls back.", "That nothing hinders its way from the gas is the learned potential's finding alone."]}}]}}, "comparison": {"about": "These are calculated steps on ideal slabs, and no forecast of whether or where a film grows, even where the methods agree. A rule that we built on such steps called 22 of 50 published cases of selective deposition rightly (44%), where always saying “no selectivity” gets 25. What follows comes from the same states as the rates above. The precursor's uptake is how often an empty site gains it for at least a second. Where the bound molecule stays that long, every collision is assumed to count, less any that a calculated saddle before that state turns back. Otherwise it's the collisions times the chance of its likeliest reaction that leaves its central atom there. It has a range where a product can fall back or carry that atom off, or where the whole molecule, if it ignored its neighbours, would fill most sites but leaves within a second, as the further step that uses that state up takes a second or no time. Where r²SCAN+rVV10 has a by-product leave within that second, its calculated exit is the further step, and gives no range. By our own criterion the inhibitor stays where a lone molecule takes the layer's form within 100 s at 100 Pa, and then can't return to the gas within a second. A form that loses an H to a metal, or an acidic one to a bare metallic nitride's N or a metal's adsorbed O (whose hop to the metal is assumed), stays instead unless it's over 0.2 eV uphill in free energy, with that H adsorbed or gone as H₂ at 0.1 Pa, and always where we lack the H's energy. The layer is then taken to be complete, unless heat removes one of its molecules, or takes one over the top of a scission on a metal (other than a β hydrogen's), within a second, which may only thin it, and the precursor then has no rate. Nor has it where a form that wouldn't last crosses such a top, or loses one of two fragments other than H, sooner than it returns to the gas. Otherwise, where no form stays the surface is taken to be clean, though a few molecules may still break there, and where only another form does, whose layer wasn't calculated, the precursor has no rate. A layer is full by our own cut-off on what a further molecule gains, and a missing molecule's site is as it was before the inhibitor came. Further bonds, cross-links and reactions of a molecule's leftover ligands are left out, and only a few sorts of loss were searched. A form that has given off a by-product is assumed not to return, though on a hydroxylated oxide it might, by taking a neighbouring OH's proton.", "the_inhibitor's_fate": {"W(110)": {"note": "These leave out its decomposition, which has no calculated rate.", "r²SCAN+rVV10": ["stays unless it decomposes", "stays unless it decomposes", "stays unless it decomposes"], "rev-vdW-DF2": ["stays unless it decomposes", "stays unless it decomposes", "stays unless it decomposes"], "optB88-vdW": ["stays unless it decomposes", "stays unless it decomposes", "stays unless it decomposes"]}, "Si₃N₄": {"r²SCAN+rVV10": ["reacts too slowly to stay", "reacts too slowly to stay", "reacts too slowly to stay"], "rev-vdW-DF2": ["reacts too slowly to stay", "reacts too slowly to stay", "reacts too slowly to stay"], "optB88-vdW": ["reacts too slowly to stay", "reacts too slowly to stay", "reacts too slowly to stay"], "HSE06-D3(BJ)": ["reacts too slowly to stay", "reacts too slowly to stay", "reacts too slowly to stay"], "ωB97M-V": ["reacts too slowly to stay", "reacts too slowly to stay", "reacts too slowly to stay"]}}, "log10_of_the_precursor's_uptake_on_W(110)_over_that_on_Si₃N₄": {"without the inhibitor": {"r²SCAN+rVV10": [0.0, 0.0, 0.0], "rev-vdW-DF2": [0.0, 0.0, 0.0], "optB88-vdW": [0.0, 0.0, 0.0], "spread": [0.0, 0.0, 0.0]}}, "at_250_C": {"the inhibitor": "By r²SCAN+rVV10, on W(110) the inhibitor stays unless it decomposes, and on Si₃N₄ it reacts too slowly to stay. On W(110) no rate is given for the layer's loss by heat.", "without the inhibitor": "By r²SCAN+rVV10, on W(110) the precursor binds by 3.1 eV and stays, and is assumed to be taken up at every collision, which is an upper limit, as any barrier on its way in is left out. On Si₃N₄ the precursor binds by 2.1 eV and stays, and is assumed to be taken up at every collision, which is an upper limit, as any barrier on its way in is left out. Its calculated uptake is within tenfold on the two by all 3 methods. It's over 1 s⁻¹ on both by all 3 methods."}}}